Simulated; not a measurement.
{"formula": "SbO(AsO4)", "space_group": "P2_12_12_1", "property": "orbital make-up of the electronic states", "method": {"name": "r²SCAN, with Löwdin's projections of the states", "program": "our DFT code", "known_error": "In our tests on 61 crystals, our DFT code and VASP agreed within 0.05 eV on a centre and 1 point on a share nine times in ten, but another choice of orbitals often changes a share by 10 to 60% of itself, and typically moves a centre by 0.1 eV, or by 0.3 for an early metal's d and 0.7 for a metal's p."}, "notes": ["Our DFT code projects the states on free atoms' orbitals, made orthogonal by Löwdin's method, and our own script averages over energy, so counts and shares are approximate.", "A shell's centre is the mean energy of the middle 80% of its filled states, over all its element's atoms, and its marks are the means around their 10% and 90% points. Its count includes its share of the bonds, so a formally empty shell has one too.", "What a shell has below the lowest energy that is counted, as in the 2s bands of N, O and F, is left out, so its count can be short.", "Energies are from the valence-band top, and states are counted down to −12 eV, or −17 for Sb 5s and As 4s. A shell may have gaps between its marks, so its centre is a mean and needn't be a level. Weight in a distant band can pull a mark far out, and the centre too.", "The shares of the highest filled and the lowest empty state are means over any states that are degenerate with them. Those within 0.3 eV can differ, since a flatter band nearby can outweigh that state.", "The rest of the states lies in shells that aren't named, such as most elements' outer s, or in no orbital, as between the atoms.", "These states are calculated without spin–orbit coupling, which would split Sb 5p.", "The remaining notes are on the crystal's structure and ground state.", "The gap in r²SCAN is typically 20 to 30% too narrow, by our tests."], "caution": "The crystal's structure or ground state is in some doubt; see the notes after the results.", "structure": {"cell": {"a": 4.923, "b": 8.789, "c": 9.215}, "sites": [["Sb", "4a", 0.1171, 0.152, 0.3972], ["As", "4a", 0.1069, 0.5291, 0.7879], ["O", "4a", 0.0503, 0.5011, 0.9675], ["O", "4a", 0.0797, 0.8243, 0.0283], ["O", "4a", 0.1778, 0.6123, 0.2454], ["O", "4a", 0.1869, 0.0201, 0.8061], ["O", "4a", 0.2226, 0.706, 0.7494]], "relaxed_in": "r²SCAN", "starting_structure": "a calculated one from the Materials Project"}, "values": {"filled_shells": {"Sb 5s": {"electrons_per_atom": 0.7, "centre_eV": -8.63, "lower_mark_eV": -10.5, "upper_mark_eV": -4.8}, "Sb 5p": {"electrons_per_atom": 1.1, "centre_eV": -5.21, "lower_mark_eV": -8.4, "upper_mark_eV": -2.4}, "As 4s": {"electrons_per_atom": 0.5, "centre_eV": -9.15, "lower_mark_eV": -10.5, "upper_mark_eV": -6.3}, "As 4p": {"electrons_per_atom": 1.2, "centre_eV": -4.99, "lower_mark_eV": -7.3, "upper_mark_eV": -2.7}, "O 2p": {"electrons_per_atom": 5.0, "centre_eV": -2.45, "lower_mark_eV": -6.7, "upper_mark_eV": -0.6}}, "shares_within_0.3_eV_of_the_valence_band_top_percent": {"O 2p": 98, "the rest": 1}, "shares_within_0.3_eV_of_the_conduction_band_bottom_percent": {"O 2p": 32, "Sb 5s": 31, "As 4s": 18, "Sb 5p": 2, "the rest": 17}, "shares_of_the_highest_filled_state_percent": {"O 2p": 98, "the rest": 1}, "shares_of_the_lowest_empty_state_percent": {"Sb 5s": 32, "O 2p": 31, "As 4s": 19, "Sb 5p": 1, "the rest": 17}}, "ground_state": {"method": "r²SCAN", "program": "our DFT code", "energy_above_hull_meV_per_atom": 0, "magnetic_order": "none"}, "notes_on_the_results": {"notes": ["The remaining notes are on the crystal's structure and ground state.", "Only estimates put some other structures of this formula higher, so one may still be lower. They rest partly on a stored DFT result in our DFT code's r²SCAN+rVV10, shifted by a fit to the scale of our DFT code's r²SCAN, and partly on a structure that a learned potential relaxed, and DFT didn't."]}, "run_times": {"this_property": ["Our DFT code, r²SCAN single point with density of states (28 atoms, 45 k-points, 462-point k-mesh for the density of states): 77 s on 16 vCPUs (AMD EPYC)."]}}